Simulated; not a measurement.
{"formula": "Ca2RhIrSb2", "space_group": "Ibam", "property": "band gap", "method": {"name": "HSE06, without phonons or spin–orbit coupling", "program": "dft", "known_error": "In our tests HSE06 closed several narrow gaps, of up to 0.3 eV, and an optical one of 0.75 eV. A zero can also be false where the real crystal has a lower symmetry."}, "notes": ["The run keeps the crystal's symmetry, so it could miss a gap that needs orbitals or charges to order.", "An atomic sphere holds only a third to three quarters of a 4d or 5d ion's spin."], "caution": "The crystal's structure or ground state is in some doubt; see the notes after the results.", "structure": {"cell": {"a": 6.144, "b": 14.361, "c": 6.172}, "sites": [["Ca", "8j", 0.247, 0.3444, 0], ["Rh", "4a", 0, 0, 0.25], ["Ir", "4b", 0.5, 0, 0.25], ["Sb", "8j", 0.2474, 0.1099, 0]], "relaxed_in": "r²SCAN", "starting_structure": "a calculated one from the Alexandria database"}, "values": {"band_gap_eV": 0.0, "sizes_of_the_largest_moments_within_atomic_spheres_μB": {"Rh": 0.33}}, "ground_state": {"method": "r²SCAN", "program": "dft", "energy_above_hull_meV_per_atom": 88, "band_gap_eV": 0.0, "band_gap_with_spin_orbit_eV": 0.0, "magnetic_order": "antiferromagnetic", "kind_of_order_is_decided_in_this_method": false}, "notes_on_the_results": {"notes": ["The remaining notes are on the crystal's structure and ground state.", "The magnetic order is undecided, since the lowest states are too close to rank with confidence. DFT often gives a metal weak moments that the real one lacks, so this one's may not be real."]}, "run_times": {"this_property": ["HSE06 single point with band energies (24 atoms, 30 k-points, bands at 11 k-points, spin-polarised): 4.6 min on 32 vCPUs (Intel Xeon)."]}}